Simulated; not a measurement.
{"formula": "CaFeO3", "space_group": "P-1", "property": "Bader charges", "method": {"name": "r²SCAN+U (U = 2.5 eV on Fe), with Bader's analysis of the density", "program": "our DFT code", "known_error": "In our tests on over 100 crystals, our DFT code's and VASP's mean charges of an element differed by 0.01 e in the median, and by about 0.3 e at most, in perchlorates, where our DFT code's match a calculation with all the electrons."}, "notes": ["A Bader charge is not an oxidation state: in a salt it's usually smaller, and in an alloy it also counts how the atoms share the space.", "Our own script averages the atoms' charges, and gives any maximum of the density on a bond between two like atoms of a non-metal or metalloid to those atoms.", "The remaining notes are on the crystal's structure and ground state.", "In our tests on oxides, the gap in r²SCAN with a U missed measured ones by 0.5 eV on average, and was about as often too wide as too narrow.", "r²SCAN+U can choose the wrong magnetic order, or give one to a crystal that really has none."], "caution": "The crystal's structure or ground state is in some doubt; see the notes after the results.", "values": {"mean_charges_e": {"Ca": 1.63, "Fe": 1.89, "O": -1.17}, "mean_basin_volumes_Å3": {"Ca": 12.6, "Fe": 7.1, "O": 14.8}}, "structure": {"cell": {"a": 5.072, "b": 5.363, "c": 5.576, "alpha": 62.11, "beta": 73.2, "gamma": 85.7}, "sites": [["Ca", "2i", 0.2016, 0.6639, 0.6535], ["Fe", "1a", 0, 0, 0], ["Fe", "1d", 0.5, 0, 0], ["O", "2i", 0.1772, 0.0626, 0.2274], ["O", "2i", 0.1881, 0.6829, 0.0714], ["O", "2i", 0.3692, 0.2166, 0.697]], "relaxed_in": "r²SCAN+U (U = 2.5 eV on Fe)", "starting_structure": "a guess, made by putting other elements into a known structure and scaling its cell"}, "ground_state": {"method": "r²SCAN+U", "program": "our DFT code", "energy_above_hull_meV_per_atom": 137, "magnetic_order": "antiferromagnetic"}, "notes_on_the_results": {"notes": ["The remaining notes are on the crystal's structure and ground state.", "The crystal's relaxation began in space group P6_3/mmc with 10 atoms in the primitive cell, and didn't keep that symmetry.", "The crystal lies 137 meV per atom above another structure of this formula, one from the Materials Project in space group Pnma."]}, "run_times": {"this_property": ["Our DFT code, r²SCAN+U single point with Bader charges (20 atoms, 168 k-points, spin-polarised): 63 s on 16 vCPUs (Intel Xeon)."]}}